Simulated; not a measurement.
{"formula": "InSbTe2", "space_group": "R3m", "property": "relaxed structure and formation energy", "method": {"name": "r²SCAN+rVV10", "program": "dft", "known_error": "On compounds with a large volume per atom in our tests, it missed measured formation enthalpies by 0.06 eV per atom and volumes by 1.7% on average. Its competing phases and elements may have used one too. Put on one zero, their energies agreed within 0.13 meV per atom in nine of ten, but about one magnetic run in fifty ended in another state."}, "notes": ["A learned potential took the relaxation's first steps, and DFT finished it. No distortion of lower symmetry was looked for, except any that an order of spins or orbitals brings, so the crystal may be unstable against one.", "The values with spin–orbit coupling rest on a further run, with no atom moved. All the others leave it out.", "The hull is built from a list of measured and predicted phases of these elements, in the same method. Most of those were relaxed by a learned potential and then loosely by DFT, which in a few left the potential's cell as it was.", "The states at the Fermi level are averaged over about 0.1 eV.", "A label such as Te1 counts that element's sites, in the structure's order.", "The formation energy is relative to fcc In, rhombohedral Sb and trigonal Te."], "structure": {"cell": {"a": 4.329, "c": 24.197}, "sites": [["In", "3a", 0, 0, 0], ["Sb", "3a", 0, 0, 0.1735], ["Te", "3a", 0, 0, 0.5848], ["Te", "3a", 0, 0, 0.7681]], "relaxed_in": "r²SCAN+rVV10", "before_relaxation": {"source": "a calculated one from the Alexandria database", "space_group": "R3m", "cell": {"a": 4.403, "c": 24.306}, "sites": [["In", "3a", 0, 0, 0], ["Sb", "3a", 0, 0, 0.1724], ["Te", "3a", 0, 0, 0.582], ["Te", "3a", 0, 0, 0.7673]]}}, "values": {"formation_energy_eV_per_atom": -0.154, "energy_above_hull_meV_per_atom": 135, "cohesive_energy_eV_per_atom": 2.77, "band_gap_eV": 0.0, "states_at_fermi_level_per_eV_per_atom": 0.05, "unenhanced_sommerfeld_coefficient_mJ_per_K2_per_mol_of_atoms": 0.11, "density_g_per_cm3": 6.24, "volume_Å3_per_atom": 32.72, "magnetic_order": "none", "formation_energy_with_spin_orbit_eV_per_atom": -0.146, "band_gap_with_spin_orbit_eV": 0.0, "states_at_fermi_level_with_spin_orbit_per_eV_per_atom": 0.04, "dimensions_of_bonding": 3, "is_polar": true, "nearest_neighbours_Å": {"Sb–Te": 3.05, "In–Te": 3.19}, "neighbours": {"In": "6 Te (3 at 3.19 and 3 at 3.50 Å) [InTe₆ trigonal prism]", "Sb": "6 Te (3 at 3.05 and 3 at 3.13 Å) [SbTe₆ octahedron]", "Te1": "3 Sb at 3.13 Å and 3 In at 3.19 Å", "Te2": "3 Sb at 3.05 Å and 3 In at 3.50 Å"}, "lowest_mixture_of_other_formulas": [{"formula": "In2Te3", "space_group": "Cc", "share_of_atoms": 0.625, "formation_energy_eV_per_atom": -0.42, "structure_is_from": "our own calculations"}, {"formula": "Sb8Te9", "space_group": "R-3m", "share_of_atoms": 0.236, "formation_energy_eV_per_atom": -0.115}, {"formula": "Sb", "share_of_atoms": 0.139}], "energy_above_that_mixture_meV_per_atom": 135}, "notes_on_the_results": {"notes": ["Through its 6 Te, In shares a face with 1 Sb, edges with 6 In and 3 Sb, and corners with 9 Sb. Through its 6 Te, Sb shares a face with 1 In, edges with 3 In and 6 Sb, and corners with 9 In.", "Another structure of this formula, one built by analogy with a form of TlSbTe₂, in space group R-3m, lies 47 meV per atom below the crystal. That structure has a formation energy of −0.201 eV per atom and 31.3 Å³ per atom, and is listed with 4 atoms in its primitive cell. On its own mesh of k-points, that structure's gap is zero in r²SCAN+rVV10.", "No moments survive from a start with parallel spins.", "It has no gap, as the valence and conduction bands overlap, by at least 0.27 eV.", "With spin–orbit coupling it has no gap, as the valence and conduction bands overlap by at least 0.24 eV. Without it there is none, as they overlap by at least 0.27 eV. The two overlaps come from different k-points, so a change in them needn't all be the coupling's."]}, "run_times": {"relaxation_and_ground_state": ["The learned potential PET-MAD, first guess at the structure, which DFT may not use (4 atoms): 12 s on 4 vCPUs (Intel Xeon).", "r²SCAN+rVV10 single point, 3 runs (4 atoms): from 5 s (256 k-points, light settings) to 9 s (81 k-points, spin-polarised) on 4 vCPUs, summing to 21 s.", "r²SCAN+rVV10 relaxation, 2 runs (4 atoms): 21 s (338 k-points, 8 steps) and 2.4 min (2,025 k-points, 6 steps) on 4 vCPUs (Intel Xeon).", "r²SCAN+rVV10 single point with band energies, 4 runs (4 atoms, 392 k-points): from 5 s (bands at 15 k-points) to 28 s (bands at 180 k-points) on 4 vCPUs, summing to 66 s.", "r²SCAN+rVV10 single point with density of states (4 atoms, 1,323 k-points): 25 s on 4 vCPUs (Intel Xeon 6975P-C).", "r²SCAN+rVV10+SOC single point with density of states (4 atoms, 1,323 k-points): 75 s on 4 vCPUs (Intel Xeon 6975P-C).", "r²SCAN+rVV10+SOC single point with band energies (4 atoms, 1,323 k-points, bands at 12 k-points): 11 s on 16 vCPUs (AMD EPYC).", "Together these used 27 vCPU-minutes."]}}